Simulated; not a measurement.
{"formula": "IrSi", "space_group": "Pnma", "property": "the formation energy and the cohesive energy", "method": {"name": "the RPA on formation and cohesion, starting from the crystal as relaxed in r²SCAN", "program": "VASP 6.6.1", "as_run": ["VASP calculated the energy by the RPA, with exact exchange, on r²SCAN's orbitals, for the structure that r²SCAN relaxed, and moved no atom."], "by_quantity": ["formation energy, cohesive energy: RPA"], "in_general": "Exact exchange plus correlation in the random-phase approximation (RPA), on r²SCAN's orbitals, for the relaxed crystal, its elements and most free atoms, without vibrations. It takes metals and magnets. In our tests it missed 41 measured formation enthalpies by 0.05 eV per atom on average, and r²SCAN by 0.07. Twelve light insulators' cohesive energies were 0.1 to 0.4 eV per atom below the measurements in Goldzak et al. (2022). VASP gives the exchange and correlation energies. In a second check, our DFT code repeats them for the crystal and most elements, but no free atom. Our own scripts combine and extrapolate runs with several cutoffs, k-meshes, boxes and frozen cores.", "caveats": ["The error is judged from the changes with the k-mesh and from tests against a second program. The cohesive energy's error also has an allowance for the free atoms, which is largest, and partly a guess, for an open d shell. Both errors leave out the RPA's own error.", "The RPA's orbitals, r²SCAN's and not PBEsol's, were chosen here partly because they matched measured energies and volumes slightly better, in tests that may have included this crystal."]}, "notes": ["VASP calculated the energy by the RPA, with exact exchange, on r²SCAN's orbitals, for the structure that r²SCAN relaxed, and moved no atom.", "The exact exchange has a correction for the frozen outer core of Si, from separate runs with and without those shells in the valence.", "The error is judged from the changes with the k-mesh and from tests against a second program. The cohesive energy's error also has an allowance for the free atoms, which is largest, and partly a guess, for an open d shell. Both errors leave out the RPA's own error. Between two forms of one formula the elements cancel, which usually leaves an error of 0.01 to 0.025 eV per atom. The calculations went as far as 54 k-points for IrSi, with reduced cutoffs on the finest mesh."], "values": {"formation_energy_by_the_RPA_in_eV_per_atom": -0.64, "cohesive_energy_by_the_RPA_in_eV_per_atom": 6.5}, "structure": {"cell": {"a": 5.542, "b": 3.25, "c": 6.272}, "sites": [["Ir", "4c", 0.0012, 0.25, 0.2053], ["Si", "4c", 0.1813, 0.25, 0.563]], "relaxed_in": "r²SCAN", "starting_structure": "a measured one from the Crystallography Open Database"}, "notes_on_the_results": {"notes": ["Formation energy by the RPA: −0.64 ± 0.03 eV per atom, from fcc Ir (space group Fm-3m) and Si (space group Fd-3m), whose energies were found beforehand. Solid Ir and Si are as r²SCAN+rVV10 relaxed them.", "r²SCAN itself gives a formation energy of −0.731 eV per atom.", "Cohesive energy by the RPA: 6.50 ± 0.14 eV per atom, from free atoms, without zero-point motion. For comparison, it gives 7.2 ± 0.3 for fcc Ir and 4.46 for Si, in eV per atom.", "r²SCAN itself gives a cohesive energy of 6.63 eV per atom. On the same structure as the RPA, exact exchange alone gives 2.7 eV per atom. All of these leave out spin–orbit coupling, which lowers a free atom of Ir, whose shell is open. That alone would make a measured cohesive energy lower, by up to about 0.38 eV per atom."], "on_the_method": {"uncertainty_of_the_calculation": {"formation energy": "0.03 eV per atom", "cohesive energy": "0.14 eV per atom"}}}, "run_times": {"this_calculation": ["Choice of k-meshes: 1 s on 4 vCPUs (AMD EPYC).", "VASP, r²SCAN ground state (8 atoms, 2,592 k-points): 6.8 min on 16 vCPUs (Intel Xeon).", "VASP, RPA@r²SCAN total energy with its ground state (8 atoms, 12 k-points, 400 eV cutoff, all bands, 267 eV response cutoff): 14 min on 32 vCPUs (AMD EPYC).", "VASP, EXX@r²SCAN energy with its ground state, 2 runs (8 atoms, 16 k-points): 87 to 89 s each on 16 vCPUs (AMD EPYC).", "VASP, RPA@r²SCAN total energy at reduced cutoffs with its ground state, 2 runs (8 atoms, 320 eV cutoff, bands to 220 eV, 150 eV response cutoff): 4.7 min (12 k-points) and 9.4 min (24 k-points) on 16 vCPUs.", "VASP, RPA@r²SCAN total energy at reduced cutoffs with its ground state (8 atoms, 54 k-points, 320 eV cutoff, bands to 220 eV, 150 eV response cutoff): 18 min on 32 vCPUs (Intel Xeon).", "Together these used 23 vCPU-hours."]}}